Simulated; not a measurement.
{"formula": "C4H12BN", "space_group": "P-1", "property": "relaxed structure and formation energy", "method": {"name": "r²SCAN+rVV10", "program": "dft", "known_error": "On molecular and organic crystals with hydrogen in our tests, none with a Hubbard U, it put 14 formation energies 0.1 eV per atom below their measured enthalpies, and made volumes 5% too small, on average. Its competing phases and elements may have used any of our builds. Put on one zero, their energies agreed within 0.13 meV per atom in nine of ten, but about one magnetic run in fifty ended in another state."}, "notes": ["The hull is built from a list of measured and predicted phases of these elements, in the same method. Most of those were relaxed by a learned potential and then loosely by DFT, which in a few left the potential's cell as it was.", "The formation energy leaves out zero-point energy, which matters with so much hydrogen, and in our tests those of compounds rich in N–H bonds lay 0.06 to 0.19 eV per atom below their measured enthalpies.", "The cohesive energy is relative to free atoms, and not to free molecules.", "An organic compound can lie far above the hull and still keep, since its bonds change only over high barriers.", "The groups are judged by their atoms' distances, and leave out bonds to metals.", "A label such as C1 counts that element's sites, in the structure's order.", "The formation energy is relative to graphite, H₂ molecules, α-rhombohedral B and N₂ molecules.", "Our list of phases has no other structure of this formula, so none was compared.", "In a crystal of molecules, the gap in r²SCAN+rVV10 was typically 35 to 45% narrower than by G₀W₀ in our tests."], "caution": "Some of these results are doubtful; see the notes after them.", "structure": {"cell": {"a": 5.178, "b": 5.47, "c": 9.651, "alpha": 80.46, "beta": 85.75, "gamma": 73.31}, "sites": [["C", "2i", 0.0764, 0.2612, 0.3709], ["C", "2i", 0.201, 0.0501, 0.2818], ["C", "2i", 0.2285, 0.6319, 0.6444], ["C", "2i", 0.2987, 0.5249, 0.7981], ["H", "2i", 0.1125, 0.8889, 0.3106], ["H", "2i", 0.1287, 0.183, 0.4803], ["H", "2i", 0.1714, 0.4183, 0.3404], ["H", "2i", 0.1886, 0.6567, 0.0251], ["H", "2i", 0.2273, 0.0025, 0.0722], ["H", "2i", 0.2388, 0.2889, 0.0963], ["H", "2i", 0.2243, 0.3538, 0.8288], ["H", "2i", 0.2645, 0.9242, 0.8716], ["H", "2i", 0.3072, 0.4854, 0.5755], ["H", "2i", 0.3227, 0.7879, 0.6069], ["H", "2i", 0.4189, 0.9763, 0.2941], ["H", "2i", 0.5179, 0.4542, 0.8081], ["B", "2i", 0.172, 0.7383, 0.8993], ["N", "2i", 0.1452, 0.1476, 0.1306]], "relaxed_in": "r²SCAN+rVV10", "before_relaxation": {"source": "a measured one from the Crystallography Open Database", "space_group": "P-1", "cell": {"a": 5.336, "b": 5.587, "c": 9.856, "alpha": 81.33, "beta": 85.85, "gamma": 74.01}, "sites": [["C", "2i", 0.0696, 0.2636, 0.3656], ["C", "2i", 0.1887, 0.059, 0.2761], ["C", "2i", 0.2254, 0.6354, 0.6475], ["C", "2i", 0.2957, 0.532, 0.7966], ["H", "2i", 0.115, 0.917, 0.3022], ["H", "2i", 0.116, 0.195, 0.4614], ["H", "2i", 0.152, 0.401, 0.3397], ["H", "2i", 0.191, 0.663, 0.014], ["H", "2i", 0.2, 0.033, 0.0797], ["H", "2i", 0.211, 0.278, 0.1008], ["H", "2i", 0.233, 0.38, 0.8231], ["H", "2i", 0.258, 0.91, 0.8734], ["H", "2i", 0.291, 0.504, 0.585], ["H", "2i", 0.306, 0.774, 0.6149], ["H", "2i", 0.379, 0.998, 0.2865], ["H", "2i", 0.485, 0.474, 0.8025], ["B", "2i", 0.1763, 0.7381, 0.8983], ["N", "2i", 0.1316, 0.1544, 0.129]]}}, "values": {"formation_energy_eV_per_atom": -0.207, "energy_above_hull_meV_per_atom": 164, "cohesive_energy_eV_per_atom": 4.09, "band_gap_eV": 5.83, "density_g_per_cm3": 1.09, "volume_Å3_per_atom": 7.17, "magnetic_order": "none", "covalent_groups_of_non_metals_per_formula_unit": {"C4H12BN": 1}, "dimensions_of_bonding": 0, "is_polar": false, "nearest_neighbours_Å": {"H–N": 1.02, "C–H": 1.09, "H–B": 1.22}, "neighbours": {"C1 and C3": "2 H at 1.09 to 1.10 Å (106° apart) and 2 C at 1.52 to 1.53 Å (C–C–C 111 to 113°)", "C2": "2 H at 1.09 Å (108° apart), 1 N at 1.49 Å and 1 C at 1.52 Å (N–C–C 111°)", "C4": "2 H at 1.09 and 1.10 Å (105° apart), 1 C at 1.53 Å and 1 B at 1.61 Å (C–C–B 112°)", "H1, H2, H3, H7, H9, H10, H11 and H12": "1 C at 1.09 to 1.10 Å", "H4 and H8": "1 B at 1.22 to 1.23 Å", "H5 and H6": "1 N at 1.02 Å", "B": "2 H at 1.22 and 1.23 Å (110° apart), 1 C at 1.61 Å and 1 N at 1.61 Å (C–B–N 108°)", "N": "2 H at 1.02 Å (106° apart), 1 C at 1.49 Å and 1 B at 1.61 Å (C–N–B 113°)"}, "lowest_mixture_of_other_formulas": [{"formula": "CH4", "space_group": "I-43m", "share_of_atoms": 0.833, "formation_energy_eV_per_atom": -0.258, "structure_is_from": "the Materials Project"}, {"formula": "BN", "space_group": "P6_3/mmc", "share_of_atoms": 0.111, "formation_energy_eV_per_atom": -1.409, "structure_is_from": "the Materials Project"}, {"formula": "C", "share_of_atoms": 0.056}], "energy_above_that_mixture_meV_per_atom": 164}, "measured": ["Measured at 173 K: a = 5.336 Å, b = 5.587 Å, c = 9.856 Å, α = 81.33°, β = 85.85° and γ = 74.01° (Luo et al., Journal of the American Chemical Society, 2011; COD 4106645). The relaxed volume is 7.5% smaller. In the measured cell, the relaxed fractional coordinates put every atom but H within 0.09 Å of its measured place, and every H within 0.23 Å. A measured place of H is often rough, above all where it was found with X-rays, which hardly see H and put it too near the atom that it is bonded to.", "Measured: volume 7.75 Å³/atom (173 K, diffraction)."], "notes_on_the_results": {"notes": ["DFT reaches this structure both by itself and after a learned potential has taken the relaxation's first steps. No distortion of lower symmetry was looked for, except any that an order of spins or orbitals brings, so the crystal may be unstable against one.", "Its volume ends 8% smaller than in the measured structure from which it began. The calculation leaves out thermal and zero-point expansion.", "The strongest bonds, judged by their lengths, form separate C₄H₁₂BN groups, and the shortest contact between those is H–H at 1.96 Å. Between atoms other than H it is B–N at 3.38 Å.", "The relaxed crystal is itself among the listed phases, and the Materials Project or the COD lists a sample in its space group.", "No moments survive from a start with parallel spins.", "Whether the band gap is direct is left open, since the calculated cell is nearly 2 copies of a smaller one, whose bands it folds together."]}, "run_times": {"relaxation_and_ground_state": ["The learned potential PET-MAD, first guess at the structure, which DFT may not use (36 atoms): 26 s on 4 vCPUs (AMD EPYC).", "r²SCAN+rVV10 single point, 2 runs (36 atoms, spin-polarised): 8 s (32 k-points) and 9 s (40 k-points) on 16 vCPUs (AMD EPYC).", "r²SCAN+rVV10 relaxation, 5 runs (36 atoms): from 8 s (40 k-points, 2 steps) to 18 s (32 k-points, 12 steps) on 16 vCPUs (AMD EPYC), summing to 70 s.", "r²SCAN+rVV10 single point with band energies, 3 runs (36 atoms, 40 k-points): from 6 s (bands at 145 k-points) to 7 s (bands at 30 k-points) on 16 vCPUs (AMD EPYC), summing to 19 s.", "Together these used 30 vCPU-minutes."]}}